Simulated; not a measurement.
{"formula": "TlYbS2", "space_group": "R-3m", "property": "band gap and magnetic moments under pressure", "method": {"name": "r²SCAN, from cells of slightly less and more volume with the shape and atoms relaxed, at 0 K", "program": "dft", "known_error": "In our tests of r²SCAN on nine mostly stiff crystals without moments, the gap's dE/d ln V was on average 1.0 eV from the measured one and its dE/dP 7 meV per GPa, though a soft crystal's error per GPa can be many times that, and those tests say nothing of a magnet's slopes."}, "notes": ["The remaining notes are on the crystal's structure and ground state.", "r²SCAN binds trivalent Yb too weakly, by about 0.6 eV for each Yb atom beyond its usual error, and divalent YbCl₂ by 0.4, in our tests against measurement. It also puts Yb's filled 4f levels too high, which narrows the gap of a compound of divalent Yb or closes it.", "Beside the open 4f shell of trivalent Ce, Eu or Yb, the gap in r²SCAN usually opens at the 4f levels, and was 4 to 8 times too narrow in our tests on five oxides.", "r²SCAN can choose the wrong magnetic order, or give one to a crystal that really has none."], "caution": "Some of these results are doubtful; see the notes after them.", "values": {"gap_slope_with_pressure_meV_per_GPa": -14.8, "gap_slope_with_log_volume_eV": 0.71, "least_direct_gap_slope_with_log_volume_eV": 0.17, "log_moment_slope_with_log_volume": 0.29, "hydrostatic_bulk_modulus_GPa": 48.1}, "structure": {"cell": {"a": 4.004, "c": 21.864}, "sites": [["Tl", "3a", 0, 0, 0], ["Yb", "3b", 0, 0, 0.5], ["S", "6c", 0, 0, 0.2325]], "relaxed_in": "r²SCAN", "starting_structure": "a calculated one from the Materials Project"}, "ground_state": {"method": "r²SCAN", "program": "dft", "energy_above_hull_meV_per_atom": 8, "band_gap_eV": 0.06, "band_gap_with_spin_orbit_eV": 0.0, "magnetic_order": "antiferromagnetic"}, "notes_on_the_results": {"notes": ["With 1% less and more volume (steps of 0.01 in ln V), and the shape and atoms relaxed, in the same magnetic order, the pressure changes by +0.49 and −0.47 GPa, which is a bulk modulus of 48.1 GPa. Each 1% of volume changes a by 0.32% and c by 0.35%.", "The r²SCAN gap changes by −7 meV when squeezed and by +7 meV when stretched, so dE/d ln V is 0.71 eV and dE/dP is −14.8 meV per GPa.", "The least direct gap changes by −2 meV when squeezed and by +2 meV when stretched, so its dE/d ln V is 0.17 eV and its dE/dP is −3.5 meV per GPa.", "The integral of the spin density's size, which is 0.20 μB per atom, changes by −0.31% when squeezed and by +0.28% when stretched, so d ln m/d ln V is 0.29.", "A slope of under 1 eV in the volume is within the method's error, so even its sign is unsure.", "Spin–orbit coupling closes the gap in r²SCAN, so these values, which leave it out, may be far off."]}, "run_times": {"this_property": ["r²SCAN relaxation in a fixed cell, 7 runs (8 atoms, 432 k-points, spin-polarised): from 45 s (1 step) to 2.3 min (3 steps) on 16 vCPUs (AMD EPYC), summing to 9.4 min.", "r²SCAN single point with band energies, 3 runs (8 atoms, 432 k-points, spin-polarised): from 44 s (bands at 200 k-points) to 60 s (bands at 337 k-points) on 16 vCPUs (AMD EPYC), summing to 2.6 min.", "Together these used 3.2 vCPU-hours."]}}